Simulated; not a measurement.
{"formula": "MnC4H4O4·4H2O", "space_group": "P-1", "property": "magnetic ground state among collinear orders", "method": {"name": "r²SCAN+U+rVV10 (U = 1.7 eV on Mn)", "program": "dft", "known_error": "On oxides and halides with a U in our tests, it told rightly whether a magnet has a net moment or is an antiferromagnet in 158 of 184, missed measured ordered moments by 0.3 μB on average, and gave an order to 10 of 11 that really have none. Its competing phases and elements may have used one too. Put on one zero, their energies agreed within 0.13 meV per atom in nine of ten, but about one magnetic run in fifty ended in another state."}, "notes": ["The moments are spins alone, and a site's is that within a sphere whose radius is about 0.4 of its atom's shortest bond.", "In our tests on oxides of divalent Mn or Ni, the gap in r²SCAN with a U was mostly too narrow, by up to 1.8 eV."], "caution": "Some of these results are doubtful; see the notes after them.", "structure": {"cell": {"a": 5.212, "b": 5.298, "c": 7.781, "alpha": 84.19, "beta": 76.22, "gamma": 78.66}, "sites": [["Mn", "1a", 0, 0, 0], ["H", "2i", 0.1312, 0.3205, 0.3484], ["H", "2i", 0.1525, 0.4389, 0.6504], ["H", "2i", 0.2019, 0.4496, 0.058], ["H", "2i", 0.2725, 0.8396, 0.6414], ["H", "2i", 0.4299, 0.259, 0.9465], ["H", "2i", 0.442, 0.9974, 0.7102], ["C", "2i", 0.0309, 0.5083, 0.4002], ["C", "2i", 0.2109, 0.6978, 0.3154], ["O", "2i", 0.2351, 0.2872, -0.0006], ["O", "2i", 0.2515, 0.7276, 0.1452], ["O", "2i", 0.3006, 0.8919, 0.7518], ["O", "2i", 0.3162, 0.8138, 0.4039]], "relaxed_in": "r²SCAN+U+rVV10 (U = 1.7 eV on Mn)", "starting_structure": "a measured one from the Crystallography Open Database"}, "values": {"magnetic_order": "ferromagnetic", "kind_of_order_is_decided_in_this_method": false, "net_moment_μB_per_formula_unit": 5.0, "magnetisation_T": 0.29, "site_moments_μB": {"Mn": 4.26}, "list_of_orders": [{"order": "spins opposed in none of the Mn–Mn pairs at 5.21 Å, none at 5.30 Å and all at 7.78 Å", "energy_meV_per_magnetic_atom": 0.0}, {"order": "parallel spins", "energy_meV_per_magnetic_atom": 0}, {"order": "spins opposed in all of the Mn–Mn pairs at 5.21 Å, none at 5.30 Å and all at 7.78 Å", "energy_meV_per_magnetic_atom": 0.0}, {"order": "spins opposed in all of the Mn–Mn pairs at 5.21 Å, none at 5.30 Å and none at 7.78 Å", "energy_meV_per_magnetic_atom": 0.1}]}, "ground_state": {"method": "r²SCAN+U+rVV10", "program": "dft", "energy_above_hull_meV_per_atom": 51}, "notes_on_the_results": {"notes": ["By their coarse meshes of k-points, the list's energies can be several meV off.", "The lowest orders that were compared lie within 1 meV per magnetic atom of each other, so in this method the crystal would order only below about 10 K, if at all, unless other pairs of spins couple more strongly.", "Its volume ends 5% smaller than in the measured structure from which it began. The calculation leaves out thermal and zero-point expansion.", "The magnetic order is undecided, since the lowest states are too close to rank with confidence. One of them has opposed spins and no net moment, and the values are for another.", "This is the lowest state found from eight collinear starts. The list's distances and energies, per Mn, are from rougher runs with fewer k-points, on the structure relaxed from parallel spins. With the full k-points, and relaxed only where that promised a gain, the best other state lies within 0.1 meV per Mn of it. In the rougher runs, an opposed order at +0.2 meV per Mn has a gap in r²SCAN+U+rVV10 that is 0.14 eV wider than parallel spins'. The list leaves out further states, from +0.1 up."]}}